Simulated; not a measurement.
{"formula": "Ti3Ni4Si4", "space_group": "Immm", "property": "plasma frequency and Fermi velocity", "method": {"name": "r²SCAN", "program": "The DFT code and BoltzTraP2 26.3.1", "known_error": "In our tests on 28 metals, its plasma frequencies missed the measured ones by 13% in the median and were mostly too high, most of all in the magnets Fe and FeSn, at 1.7 and 2.6 times the measured."}, "notes": ["BoltzTraP2 interpolated the bands from 13269 irreducible k-points. The sums over the Fermi surface are at 300 K, without spin–orbit coupling. The plasma frequency is Drude's, unscreened. All electrons are taken to have one mean free path λ, which isn't calculated. Correlations that make electrons heavier are left out."], "caution": "Some of these results are doubtful; see the notes after them.", "structure": {"cell": {"a": 3.706, "b": 6.273, "c": 12.107}, "sites": [["Ti", "2a", 0, 0, 0], ["Ti", "4j", 0.5, 0, 0.3766], ["Ni", "8l", 0, 0.2998, 0.3228], ["Si", "4h", 0, 0.1934, 0.5], ["Si", "4i", 0, 0, 0.2144]], "relaxed_in": "r²SCAN", "starting_structure": "a calculated one from the Alexandria database"}, "values": {"plasma_frequency_eV": 1.29, "rms_fermi_velocity_1e5_m_per_s": 2.69, "resistivity_times_mean_free_path_1e-16_ohm_m2": 90.4, "lowest_plasma_frequency_eV": 0.93, "highest_plasma_frequency_eV": 1.55, "resistivity_times_mean_free_path_along_best_axis_1e-16_ohm_m2": 65.3, "resistivity_times_mean_free_path_along_worst_axis_1e-16_ohm_m2": 148}, "ground_state": {"method": "r²SCAN", "program": "dft", "energy_above_hull_meV_per_atom": 3, "magnetic_order": "none"}, "notes_on_the_results": {"notes": ["The plasma frequency is 1.55 eV along a, 1.31 along b and 0.93 along c, with a root mean square of 1.29. On their own k-mesh, these sums have 0.11 states per eV and atom at the Fermi level.", "The resistivity times λ is 65.3 × 10⁻¹⁶ Ω m² along a, 89.8 along b and 148 along c, with a harmonic mean of 90.4.", "In this method it has few carriers, whose number rests on a slight overlap of the bands, so these figures are only rough."]}, "run_times": {"this_property": ["r²SCAN single point with band energies, 25 runs (11 atoms, 432 k-points): from 7 s (bands at 98 k-points) to 30 s (bands at 1,206 k-points) on 16 vCPUs (AMD EPYC), summing to 8.8 min.", "BoltzTraP2, band interpolation and Boltzmann transport, 4 runs (11 atoms, 6 bands): from 3 s (98 irreducible k-points) to 14 s (1,737 irreducible k-points) on 4 vCPUs, summing to 26 s.", "BoltzTraP2, band interpolation and Boltzmann transport, 2 runs (11 atoms, 6 bands): 1.7 min (4,847 irreducible k-points) and 17 min (13,269 irreducible k-points) on 32 vCPUs (AMD EPYC).", "Together these used 12 vCPU-hours."]}}